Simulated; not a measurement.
{"formula": "CsMoBr6", "space_group": "C2/c", "property": "magnetic ground state among collinear orders", "method": {"name": "r²SCAN+U+rVV10 (U = 2.7 eV on Mo)", "program": "dft", "known_error": "On oxides and halides with a U in our tests, it told rightly whether a magnet has a net moment or is an antiferromagnet in 158 of 184, missed measured ordered moments by 0.3 μB on average, and gave an order to 10 of 11 that really have none. Its competing phases and elements may have used any of our builds. Put on one zero, their energies agreed within 0.13 meV per atom in nine of ten, but about one magnetic run in fifty ended in another state."}, "notes": ["The moments are spins alone, and a site's is that within a sphere whose radius is about 0.4 of its atom's shortest bond. That holds only a third to three quarters of a 4d or 5d ion's spin.", "A label such as Br1 counts that element's sites, in the structure's order."], "caution": "Some of these results are doubtful; see the notes after them.", "values": {"magnetic_order": "ferromagnetic", "kind_of_order_is_decided_in_this_method": false, "net_moment_μB_per_formula_unit": 1.0, "magnetisation_T": 0.046, "site_moments_μB": {"Mo": 1.1, "Br1": -0.06, "Br2": -0.06, "Br3": -0.04}, "list_of_orders": [{"order": "parallel spins", "energy_meV_per_magnetic_atom": 0}, {"order": "spins opposed in none of the Mo–Mo pairs at 6.51 Å, none at 7.00 Å and half at 7.18 Å", "energy_meV_per_magnetic_atom": 0.8}, {"order": "spins opposed in none of the Mo–Mo pairs at 6.51 Å, none at 7.00 Å and all at 7.18 Å", "energy_meV_per_magnetic_atom": 1.5}, {"order": "spins opposed in none of the Mo–Mo pairs at 6.51 Å, all at 7.00 Å and none at 7.18 Å", "energy_meV_per_magnetic_atom": 2.6}, {"order": "spins opposed in all of the Mo–Mo pairs at 6.51 Å, half at 7.00 Å and half at 7.18 Å", "energy_meV_per_magnetic_atom": 5.3}]}, "structure": {"cell": {"a": 12.406, "b": 6.51, "c": 12.789, "beta": 101.36}, "sites": [["Cs", "4e", 0, 0.0946, 0.25], ["Mo", "4c", 0.25, 0.25, 0], ["Br", "8f", 0.0756, 0.4008, 0.897], ["Br", "8f", 0.1477, 0.0675, 0.536], ["Br", "8f", 0.2124, 0.4155, 0.1674]], "relaxed_in": "r²SCAN+U+rVV10 (U = 2.7 eV on Mo)", "starting_structure": "a calculated one from the Alexandria database"}, "ground_state": {"method": "r²SCAN+U+rVV10", "program": "dft", "energy_above_hull_meV_per_atom": 88}, "notes_on_the_results": {"notes": ["By their coarse meshes of k-points, the list's energies can be several meV off.", "The magnetic order is undecided, since the lowest states are too close to rank with confidence. One of them has opposed spins and no net moment, and the values are for another.", "This is the lowest state found from ten collinear starts. The list's distances and energies, per Mo, are from rougher runs with fewer k-points, on the structure relaxed from parallel spins. With the full k-points, and relaxed only where that promised a gain, the best other state of short period (spins opposed in none of the pairs at 6.51 Å, none at 7.00 Å and all at 7.18 Å) lies 1.6 meV per Mo higher. An order that turns over less often, as with two layers up and two down, or unevenly, as with one spin in four, lies closer to parallel spins, at +0.8 meV per Mo with the full k-points, but isn't counted as the best other state. The gap depends on the order: in r²SCAN+U+rVV10 and on the same k-points, another state, with opposed spins and no net moment, has a gap that is 0.12 eV wider. In the rougher runs, an opposed order at +3.1 meV per Mo has a gap in r²SCAN+U+rVV10 that is 0.28 eV wider than parallel spins'. The list leaves out further states, from +3.0 up.", "The electrons with a U may settle in several states, and this is the lowest that a search found in this cell.", "The gap in r²SCAN+U+rVV10 may be too narrow, but a U on Mo or W can also open a gap in a crystal that is really a metal."]}}